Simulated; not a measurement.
{"formula": "C19H7BF10O", "space_group": "P-1", "property": "orbital make-up of the electronic states", "method": {"name": "r²SCAN+rVV10, with Löwdin's projections of the states", "program": "our DFT code", "known_error": "In our tests on 61 crystals, our DFT code and VASP agreed within 0.05 eV on a centre and 1 point on a share nine times in ten, but another choice of orbitals often changes a share by 10 to 60% of itself, and typically moves a centre by 0.1 eV, or by 0.3 for an early metal's d and 0.7 for a metal's p."}, "notes": ["Our DFT code projects the states on free atoms' orbitals, made orthogonal by Löwdin's method, and our own script averages over energy, so counts and shares are approximate.", "A shell's centre is the mean energy of the middle 80% of its filled states, over all its element's atoms, and its marks are the means around their 10% and 90% points. Its count includes its share of the bonds, so a formally empty shell has one too.", "What a shell has below the lowest energy that is counted, as in the 2s bands of N, O and F, is left out, so its count can be short.", "Energies are from the valence-band top, and states are counted down to −12 eV. A shell may have gaps between its marks, so its centre is a mean and needn't be a level. Weight in a distant band can pull a mark far out, and the centre too.", "The shares of the highest filled and the lowest empty state are means over any states that are degenerate with them. Those within 0.3 eV can differ, since a flatter band nearby can outweigh that state.", "The rest of the states lies in shells that aren't named, such as most elements' outer s, or in no orbital, as between the atoms.", "The remaining notes are on the crystal's structure and ground state.", "In a crystal of molecules, the gap in r²SCAN+rVV10 was typically 35 to 45% narrower than by G₀W₀ in our tests."], "structure": {"cell": {"a": 7.368, "b": 10.878, "c": 11.15, "alpha": 118.62, "beta": 90.37, "gamma": 94.42}, "sites": [["C", "2i", 0.0193, 0.2962, 0.3565], ["C", "2i", 0.0253, 0.2889, 0.4775], ["C", "2i", 0.0507, 0.8309, 0.5196], ["C", "2i", 0.0559, 0.807, 0.8932], ["C", "2i", 0.0605, 0.8168, 0.7635], ["C", "2i", 0.0844, 0.5905, 0.1536], ["C", "2i", 0.085, 0.7031, 0.1277], ["C", "2i", 0.1321, 0.9431, 0.6386], ["C", "2i", 0.1364, 0.9364, 0.7602], ["C", "2i", 0.2442, 0.7736, 0.1168], ["C", "2i", 0.2481, 0.5396, 0.162], ["C", "2i", 0.3575, 0.0506, 0.2175], ["C", "2i", 0.3758, 0.0767, 0.3524], ["C", "2i", 0.4051, 0.7216, 0.1305], ["C", "2i", 0.4098, 0.6048, 0.149], ["C", "2i", 0.4361, 0.1572, 0.1934], ["C", "2i", 0.4604, 0.6982, 0.5725], ["C", "2i", 0.4626, 0.1995, 0.4564], ["C", "2i", 0.4726, 0.7199, 0.7055], ["H", "2i", 0.0467, 0.8372, 0.4255], ["H", "2i", 0.0836, 0.1868, 0.0729], ["H", "2i", 0.0781, 0.3902, 0.3553], ["H", "2i", 0.0897, 0.3769, 0.5695], ["H", "2i", 0.1007, 0.7066, 0.8761], ["H", "2i", 0.1935, 0.0362, 0.6371], ["H", "2i", 0.2007, 0.0233, 0.8525], ["B", "2i", 0.2498, 0.9127, 0.104], ["O", "2i", 0.1663, 0.9206, 0.0008], ["F", "2i", 0.0717, 0.469, 0.8292], ["F", "2i", 0.0775, 0.2547, 0.8832], ["F", "2i", 0.2502, 0.4297, 0.1836], ["F", "2i", 0.3049, 0.9834, 0.3892], ["F", "2i", 0.3745, 0.5806, 0.4737], ["F", "2i", 0.3933, 0.6239, 0.735], ["F", "2i", 0.4299, 0.1423, 0.067], ["F", "2i", 0.4324, 0.4424, 0.842], ["F", "2i", 0.4341, 0.2143, 0.8725], ["F", "2i", 0.4711, 0.2191, 0.5838]], "relaxed_in": "r²SCAN+rVV10", "starting_structure": "a measured one from the Crystallography Open Database"}, "values": {"filled_shells": {"C 2p": {"electrons_per_atom": 2.6, "centre_eV": -5.07, "lower_mark_eV": -9.9, "upper_mark_eV": -0.6}, "H 1s": {"electrons_per_atom": 0.7, "centre_eV": -5.09, "lower_mark_eV": -9.0, "upper_mark_eV": -2.3}, "B 2p": {"electrons_per_atom": 1.5, "centre_eV": -4.86, "lower_mark_eV": -9.3, "upper_mark_eV": -2.2}, "O 2p": {"electrons_per_atom": 4.4, "centre_eV": -4.3, "lower_mark_eV": -8.1, "upper_mark_eV": -1.9}, "F 2p": {"electrons_per_atom": 5.2, "centre_eV": -6.24, "lower_mark_eV": -9.5, "upper_mark_eV": -3.4}}, "shares_within_0.3_eV_of_the_valence_band_top_percent": {"C 2p": 85, "F 2p": 11, "H 1s": 3, "the rest": 1}, "shares_within_0.3_eV_of_the_conduction_band_bottom_percent": {"C 2p": 55, "B 2p": 28, "O 2p": 7, "F 2p": 5, "H 1s": 1, "the rest": 4}, "shares_of_the_highest_filled_state_percent": {"C 2p": 87, "F 2p": 10, "H 1s": 2, "the rest": 1}, "shares_of_the_lowest_empty_state_percent": {"C 2p": 55, "B 2p": 28, "O 2p": 7, "F 2p": 5, "H 1s": 1, "the rest": 4}}, "ground_state": {"method": "r²SCAN+rVV10", "program": "our DFT code", "energy_above_hull_meV_per_atom": 428, "magnetic_order": "none"}, "notes_on_the_results": {"notes": ["The remaining notes are on the crystal's structure and ground state.", "Its volume ends 7% smaller than in the measured structure from which it began. The calculation leaves out thermal and zero-point expansion."]}, "run_times": {"this_property": ["Our DFT code, r²SCAN+rVV10 single point with density of states (76 atoms, 36 k-points, 288-point k-mesh for the density of states): 8.2 min on 16 vCPUs (Intel Xeon)."]}}